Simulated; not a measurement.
{"formula": "Co3Mn3Ti2O16", "space_group": "Cm", "property": "orbital make-up of the electronic states", "method": {"name": "r²SCAN+U (U = 2.3 eV on Co, 1.7 eV on Mn and 1.4 eV on Ti), with Löwdin's projections of the states", "program": "our DFT code", "known_error": "In our tests on eleven compounds of Cr to Ni, VASP's U, which acts on other orbitals than our DFT code's, gave the d states 1 to 9 points more of the valence edge, in one made the lowest empty state another band's, and moved the d states' centre up by up to 0.4 eV and the anion's p down by up to 0.6 in the five where those were compared, while another choice of orbitals often changes a share by 10 to 60% of itself."}, "notes": ["Our DFT code projects the states on free atoms' orbitals, made orthogonal by Löwdin's method, and our own script averages over energy, so counts and shares are approximate.", "A shell's centre is the mean energy of the middle 80% of its filled states, over all its element's atoms, and its marks are the means around their 10% and 90% points. Its count includes its share of the bonds, so a formally empty shell has one too.", "What a shell has below the lowest energy that is counted, as in the 2s bands of N, O and F, is left out, so its count can be short.", "Energies are from the valence-band top, and states are counted down to −12 eV. A shell may have gaps between its marks, so its centre is a mean and needn't be a level. Weight in a distant band can pull a mark far out, and the centre too.", "The U lowers the filled states of the shell that it acts on and raises the empty ones, so these figures depend on its size.", "The shares of the highest filled and the lowest empty state are means over any states that are degenerate with them. Those within 0.3 eV can differ, since a flatter band nearby can outweigh that state.", "The rest of the states lies in shells that aren't named, such as most elements' outer s, or in no orbital, as between the atoms. Most metals' empty p shells aren't projected on, so their neighbours' counts and shares take in part of that weight.", "The remaining notes are on the crystal's structure and ground state.", "In our tests on oxides, the gap in r²SCAN with a U missed measured ones by 0.5 eV on average, and was about as often too wide as too narrow.", "r²SCAN+U can choose the wrong magnetic order, or give one to a crystal that really has none."], "caution": "The crystal's structure or ground state is in some doubt; see the notes after the results.", "structure": {"cell": {"a": 9.737, "b": 5.632, "c": 8.908, "beta": 90.79}, "sites": [["Co", "2a", 0, 0, 0], ["Co", "4b", 0.0842, 0.2517, 0.499], ["Mn", "2a", 0.3361, 0, 0.4967], ["Mn", "4b", 0.2511, 0.2524, 0.9963], ["Ti", "2a", 0.5013, 0, 0.2182], ["Ti", "2a", 0.8363, 0, 0.7162], ["O", "2a", 0.0059, 0, 0.6052], ["O", "2a", 0.1674, 0, 0.3921], ["O", "2a", 0.1669, 0, 0.892], ["O", "2a", 0.3343, 0, 0.111], ["O", "2a", 0.5015, 0, 0.6077], ["O", "2a", 0.6493, 0, 0.3834], ["O", "2a", 0.686, 0, 0.8735], ["O", "2a", 0.8338, 0, 0.1075], ["O", "4b", 0.085, 0.2448, 0.1083], ["O", "4b", 0.2496, 0.2476, 0.609], ["O", "4b", 0.4103, 0.2798, 0.8782], ["O", "4b", 0.4293, 0.2237, 0.3771]], "relaxed_in": "r²SCAN+U (U = 2.3 eV on Co, 1.7 eV on Mn and 1.4 eV on Ti)", "starting_structure": "a calculated one from the Materials Project"}, "values": {"filled_shells": {"Co 3d": {"electrons_per_atom": 6.9, "centre_eV": -3.35, "lower_mark_eV": -5.7, "upper_mark_eV": -0.8}, "Mn 3d": {"electrons_per_atom": 4.8, "centre_eV": -3.71, "lower_mark_eV": -5.9, "upper_mark_eV": -1.1}, "Ti 3d": {"electrons_per_atom": 1.8, "centre_eV": -3.29, "lower_mark_eV": -5.4, "upper_mark_eV": -0.9}, "O 2p": {"electrons_per_atom": 4.8, "centre_eV": -2.77, "lower_mark_eV": -5.3, "upper_mark_eV": -0.5}}, "shares_within_0.3_eV_of_the_valence_band_top_percent": {"O 2p": 77, "Co 3d": 13, "Mn 3d": 6, "Ti 3d": 1, "the rest": 2}, "shares_within_0.3_eV_of_the_conduction_band_bottom_percent": {"Co 3d": 71, "O 2p": 20, "Ti 3d": 5, "Mn 3d": 2, "the rest": 1}, "shares_of_the_highest_filled_state_percent": {"O 2p": 69, "Co 3d": 22, "Mn 3d": 5, "Ti 3d": 1, "the rest": 2}, "shares_of_the_lowest_empty_state_percent": {"Co 3d": 74, "O 2p": 17, "Ti 3d": 6, "Mn 3d": 2, "the rest": 1}}, "ground_state": {"method": "r²SCAN+U", "program": "our DFT code", "energy_above_hull_meV_per_atom": 117, "magnetic_order": "antiferromagnetic"}, "notes_on_the_results": {"notes": ["The remaining notes are on the crystal's structure and ground state.", "The electrons with a U may settle in several states, and this is the lowest that a search found in this cell."]}, "run_times": {"this_property": ["Our DFT code, r²SCAN+U single point with density of states (48 atoms, 45 k-points, 420-point k-mesh for the density of states, spin-polarised): 13 min on 16 vCPUs (AMD EPYC)."]}}